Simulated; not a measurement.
{"formula": "C20H12FeN8Pd", "space_group": "P-1", "property": "spin–orbit splittings at the band edges", "method": {"name": "r²SCAN with spin–orbit coupling", "program": "dft", "known_error": "In our tests on 11 semiconductors with no atom heavier than tellurium, r²SCAN's split-off energies were typically 5% under the measured ones (in Carrier and Wei, arXiv:cond-mat/0403409), while its gaps are usually too narrow, and its spin splittings have had only one test against measurement (Sakano et al., arXiv:1205.3005)."}, "notes": ["The bands, and so the gap, were made self-consistent with spin–orbit coupling, with no atom moved.", "The crystal has an inversion, which with time reversal keeps every level twofold, so no band's spins are split.", "Coordinates of k are in the reciprocal axes of the conventional cell.", "The remaining notes are on the crystal's structure and ground state.", "The gap in r²SCAN+rVV10 is typically 20 to 30% too narrow, by our tests."], "caution": "Some of these results are doubtful; see the notes after them.", "structure": {"cell": {"a": 7.04, "b": 7.081, "c": 9.925, "alpha": 72.32, "beta": 74.01, "gamma": 89.84}, "sites": [["Fe", "1a", 0, 0, 0], ["Pd", "1e", 0.5, 0.5, 0], ["C", "2i", 0.0746, 0.6148, 0.7114], ["C", "2i", 0.0611, 0.2381, 0.4896], ["C", "2i", 0.086, 0.3198, 0.3375], ["C", "2i", 0.1284, 0.7802, 0.4085], ["C", "2i", 0.1398, 0.8604, 0.258], ["C", "2i", 0.2171, 0.172, 0.5513], ["C", "2i", 0.2635, 0.6322, 0.6097], ["C", "2i", 0.2926, 0.7155, 0.4601], ["C", "2i", 0.3072, 0.7011, 0.9725], ["C", "2i", 0.3213, 0.3073, 0.9737], ["N", "2i", 0.0172, 0.0917, 0.7893], ["N", "2i", 0.1892, 0.8155, 0.9712], ["N", "2i", 0.1995, 0.1064, 0.6927], ["N", "2i", 0.2049, 0.1936, 0.9716], ["H", "2i", 0.0568, 0.5495, 0.8285], ["H", "2i", 0.232, 0.3323, 0.2598], ["H", "2i", 0.2808, 0.8824, 0.1738], ["H", "2i", 0.3655, 0.1752, 0.4794], ["H", "2i", 0.3865, 0.5778, 0.6524], ["H", "2i", 0.4381, 0.7327, 0.3809]], "relaxed_in": "r²SCAN+rVV10", "starting_structure": "a measured one from the Crystallography Open Database"}, "values": {"r²SCAN_gap_without_the_coupling_eV": 1.68, "r²SCAN_gap_with_the_coupling_eV": 1.67, "valence_top_at": "near k = (−0.5, 0.5, 0.08)", "conduction_bottom_at": "near k = (0, 0, 0.34)", "valence_spin_splitting_meV": 0, "valence_spin_splitting_coefficient_α_eV_Å": 0, "conduction_spin_splitting_meV": 0, "conduction_spin_splitting_coefficient_α_eV_Å": 0}, "ground_state": {"method": "r²SCAN+rVV10", "program": "dft", "energy_above_hull_meV_per_atom": 264, "magnetic_order": "none"}, "notes_on_the_results": {"notes": ["Without the coupling, the valence edge at the zone-boundary point k = (0.5, −0.5, 0) has three levels within 150 meV. With it, the second pair of levels there lies 124 meV lower than the first, and the third 172 meV lower. The closest fit to one threefold level has a split-off energy of 72 meV, with the reverse of the coupling's sign in p orbitals. That doesn't count as a value, since unrelated levels can fit an energy so far under their spread by chance.", "Without the coupling, the conduction edge isn't a threefold level that lies clear of the other bands, so it gets no split-off energy."]}, "run_times": {"this_property": ["r²SCAN single point, 2 runs (42 atoms): 8 s (30 k-points) and 22 s (120 k-points) on 16 vCPUs (AMD EPYC).", "r²SCAN single point with band energies, 3 runs (42 atoms, 30 k-points): from 10 s (bands at 15 k-points) to 23 s (bands at 106 k-points) on 16 vCPUs (AMD EPYC), summing to 47 s.", "r²SCAN+SOC single point with band energies (42 atoms, 30 k-points, with a search for the band edges over many further k-points): 48 s on 16 vCPUs (AMD EPYC).", "Together these used 33 vCPU-minutes."]}}